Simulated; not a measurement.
{"formula": "Ca4LaO(BO3)3", "space_group": "Cm", "property": "point defect", "of": {"defect": "F on O's site", "site": ["O", "2a", 0.1734, 0, 0.0818]}, "method": {"name": "r²SCAN supercell at one k-point, searched from several starting structures in PBEsol, corrected for its size, and set against HSE06's band edges", "program": "VASP 6.6.1, with our DFT code for the band edges and the permittivity, and pydefect 0.10.1 for the correction"}, "notes": ["The remaining notes are on the crystal's structure and ground state.", "The gap in r²SCAN is typically 20 to 30% too narrow, by our tests."], "caution": "Some of these results are doubtful; see the notes after them.", "values": {"host_band_gap_eV": 6.06, "stable_charges": [1, 0, -1], "transition_levels": [{"charges": "+1/0", "above_valence_band_eV": 5.14, "below_conduction_band_eV": 0.92}, {"charges": "0/-1", "above_valence_band_eV": 5.39, "below_conduction_band_eV": 0.67}], "formation_energy_with_fermi_level_at_valence_band_top_eV": {"+1": -3.22, "0": 1.92, "-1": 7.31}, "formation_energy_with_fermi_level_in_mid_gap_eV": -0.19, "growth_for_these_energies": {"favours_the_defect": "most", "chemical_potentials_from_elements_at_0_K_eV": {"F": -5.67, "O": -4.8}, "in_equilibrium_with": ["solid Ca₃(BO₃)₂ from the Materials Project", "solid La₂₆O₂₇(BO₃)₈ from the Materials Project", "solid Ca₃La₃(BO₃)₅ from the Materials Project", "solid LaB₆ from the Materials Project", "solid LaOF from the Materials Project"]}, "unpaired_electrons": {"+1": 0, "0": 1, "-1": 0}, "capture_of_a_carrier": {"charge_before": 0, "captures": "hole", "zero_phonon_line_eV": 5.14, "relaxation_energy_eV": 1.33, "mean_phonon_energy_meV": 60, "huang_rhys_factor": null, "classical_barrier_to_nonradiative_capture_eV": 2.73, "emission_peak_if_radiative_eV": 3.81, "emission_width_at_300_K_eV": 0.73}}, "structure": {"cell": {"a": 8.147, "b": 16.047, "c": 3.628, "beta": 101.4}, "sites": [["Ca", "4b", 0, 0.1144, 0], ["Ca", "4b", 0.1287, 0.3186, 0.3381], ["La", "2a", 0.3532, 0, 0.6652], ["B", "2a", 0.7412, 0, 0.3764], ["B", "4b", 0.3128, 0.1958, 0.7578], ["O", "2a", 0.1734, 0, 0.0818], ["O", "2a", 0.5683, 0, 0.279], ["O", "4b", 0.1601, 0.1687, 0.5588], ["O", "4b", 0.322, 0.2707, 0.9453], ["O", "4b", 0.326, 0.4252, 0.4247], ["O", "4b", 0.4554, 0.1485, 0.7631]], "relaxed_in": "r²SCAN", "starting_structure": "a measured one from the Crystallography Open Database"}, "ground_state": {"method": "r²SCAN", "program": "our DFT code", "energy_above_hull_meV_per_atom": 1, "magnetic_order": "none"}, "notes_on_the_results": {"notes": ["Charges from +1 to −1 were calculated, in a supercell of 72 atoms whose images lie 9.8 Å apart. There, at one mean-value k-point, away from Γ, VASP relaxed 13 defect structures with PBEsol, and then, with r²SCAN, the best at each charge that the defect held. A relaxation stops, often at its first step in the second functional, once it is predicted to gain under 4 meV more in the first or 8 meV in the second, and that gain is counted. One that runs out of steps may have up to 50 meV left. The size correction (after Kumagai and Oba) uses a static permittivity of 8.8 to 14.7 by axis. Of three sites it is on the one that is lowest at a charge of +1, by 1.03 and 1.08 eV in PBEsol. Its other charges were started only there, and on another site its levels may differ. Of the six sites that O has, only three were calculated.", "Aligned by the mean electrostatic potential, HSE06's valence-band top lies 0.78 eV below r²SCAN's, and its conduction-band bottom 0.33 eV above r²SCAN's, whose gap is 4.95 eV with the supercell's settings. Unless it is said below, a deep level stays put while those edges move, so its depth changes by that edge's shift.", "At a charge of +1, it has 2 Ca at 2.33 Å and 2 La at 2.49 Å, where O had 2 Ca at 2.30 Å and 2 La at 2.31 Å. At a charge of 0, with one unpaired electron and 67% of the atoms' spin on two La, it has 2 Ca at 2.23 to 2.33 Å and 2 La at 2.51 to 2.56 Å, where O had 2 Ca at 2.30 Å and 2 La at 2.31 Å, and lies 0.3 Å off the site. At a charge of −1, it has 2 Ca at 2.23 to 2.34 Å and 2 La at 2.52 Å, where O had 2 Ca at 2.30 Å and 2 La at 2.31 Å, and lies 0.3 Å off the site.", "These energies put the crystal 1 meV per atom above its competing phases of other formulas, which is within the functional's error, so it is taken as level with them, which narrows the chemical potentials' range or fixes them.", "At a charge of 0 the defect can capture a hole from the valence-band top, which frees 5.14 eV. The atoms then move, by 7.3 amu^½ Å in mass-weighted distance, and give 1.33 eV to phonons, so the emission peaks at 3.81 eV. Of that relaxation, 0.45 eV is the correction for the cell's size, mostly for the ions' polarisation beyond it. The motion and its forces are only those within the cell. By the forces that set off that motion, the phonons' mean energy is 60 meV, and so the Huang–Rhys factor is 22. That makes the band 0.66 eV wide at half its height in the cold, and 0.73 eV at 300 K. The two states' parabolas cross 2.7 eV up, which is the classical barrier to capture without light. Any error in HSE06's gap passes into these energies. Stiff modes rule the phonons' mean energy, and far softer ones the atoms' motion, so that Huang–Rhys factor can't be trusted. The hole is taken from its band's edge, though by this method it first traps itself in this crystal, by 0.88 eV, which would lower the zero-phonon line by as much. In our tests in GaN, this method's emission peaks were 0.15 to 0.9 eV too low.", "Much of the conduction-band bottom lies on La, whose 4f levels r²SCAN misplaces, so the defect's levels are less sure than usual.", "F₂ and O₂ are taken as no richer than at 1000 K and 1 bar, and all else is at 0 K. With the Fermi level less than 3.22 eV above the valence-band top its energy is below zero, so it would form until it had pushed the Fermi level back.", "By this method, the last electron at a charge of −1 is bound hardly more deeply, if at all, than one that traps itself in the perfect crystal, which gains 0.71 eV with its self-interaction avoided. So it may belong or pass to the host, and that charge may not be stable. Only the nearest neighbours are listed, so longer bonds may be left out. HSE06 often makes so wide a gap too narrow, by a few tenths of an eV or, in the widest, by over 2 eV, so levels may lie further from one edge or both than is given, and one just inside the true gap may be missed. The edges' error also passes into the formation energies of charged states, and of those with a shallow or localised carrier."], "on_the_method": {"known_error": "Twenty donors' levels were 0.15 eV from measured ones on average, but the seven deeper than 0.1 eV were 0.4 off and the worst 1.4; formation energies were 0.5 eV off for Schottky and Frenkel pairs, nearly all in halides, and a like calculation of neutral oxygen vacancies was 0.8 eV off."}}, "run_times": {"this_property": ["Our DFT code, r²SCAN single point (18 atoms, 48 k-points): 15 s on 4 vCPUs (AMD EPYC).", "Our DFT code, HSE06 single point (18 atoms, 24 k-points): 41 s on 16 vCPUs (AMD EPYC).", "Our DFT code, r²SCAN single point with band energies (18 atoms, 81 k-points, bands at 4 k-points): 18 s on 4 vCPUs (AMD EPYC).", "Our DFT code, r²SCAN DFPT Γ-point phonons, permittivity and Born charges with their ground state (18 atoms, 48 k-points, further k-points of its own for the field's response): 48 s on 16 vCPUs (AMD EPYC).", "pydefect, finite-size charge corrections, 14 runs: 2 to 4 s each on 4 vCPUs, summing to 38 s.", "Its runs, timed or not, include those on the perfect crystal, and any on an element, but not those behind its hull of competing phases."]}}